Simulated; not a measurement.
{"formula": "La4V5Si4O22", "space_group": "P-1", "property": "orbital make-up of the electronic states", "method": {"name": "r²SCAN+U (U = 1 eV on V), with Löwdin's projections of the states", "program": "our DFT code", "known_error": "In our tests on eleven compounds of Cr to Ni, VASP's U, which acts on other orbitals than our DFT code's, gave the d states 1 to 9 points more of the valence edge, in one made the lowest empty state another band's, and moved the d states' centre up by up to 0.4 eV and the anion's p down by up to 0.6 in the five where those were compared, while another choice of orbitals often changes a share by 10 to 60% of itself."}, "notes": ["Our DFT code projects the states on free atoms' orbitals, made orthogonal by Löwdin's method, and our own script averages over energy, so counts and shares are approximate.", "A shell's centre is the mean energy of the middle 80% of its filled states, over all its element's atoms, and its marks are the means around their 10% and 90% points. Its count includes its share of the bonds, so a formally empty shell has one too.", "What a shell has below the lowest energy that is counted, as in the 2s bands of N, O and F, is left out, so its count can be short.", "Energies are from the valence-band top, and states are counted down to −12 eV. A shell may have gaps between its marks, so its centre is a mean and needn't be a level. Weight in a distant band can pull a mark far out, and the centre too.", "The U lowers the filled states of the shell that it acts on and raises the empty ones, so these figures depend on its size.", "The shares of the highest filled and the lowest empty state are means over any states that are degenerate with them. Those within 0.3 eV can differ, since a flatter band nearby can outweigh that state.", "The rest of the states lies in shells that aren't named, such as most elements' outer s, or in no orbital, as between the atoms. Most metals' empty p shells aren't projected on, so their neighbours' counts and shares take in part of that weight.", "The d shell of La is wide enough to take in part of the neighbours' states, so its weight in the filled states can be too high.", "The f shell of La is empty in the free atom, so its count is mixed in from other states, and its weight in the filled states depends much on the projection.", "The remaining notes are on the crystal's structure and ground state.", "In our tests on oxides, the gap in r²SCAN with a U missed measured ones by 0.5 eV on average, and was about as often too wide as too narrow.", "r²SCAN+U can choose the wrong magnetic order, or give one to a crystal that really has none.", "With a U, an order of the d orbitals can distort a crystal far more than it really does."], "caution": "The crystal's structure or ground state is in some doubt; see the notes after the results.", "structure": {"cell": {"a": 5.643, "b": 7.293, "c": 11.143, "alpha": 80.27, "beta": 89.89, "gamma": 67.6}, "sites": [["La", "2i", 0.1386, 0.714, 0.2578], ["La", "2i", 0.4241, 0.1439, 0.2521], ["V", "1a", 0, 0, 0], ["V", "1b", 0, 0, 0.5], ["V", "1c", 0, 0.5, 0], ["V", "1d", 0.5, 0, 0], ["V", "1e", 0.5, 0.5, 0], ["Si", "2i", 0.2024, 0.5918, 0.7306], ["Si", "2i", 0.3621, 0.2771, 0.5431], ["O", "2i", 0.0127, 0.4487, 0.1837], ["O", "2i", 0.0777, 0.8202, 0.6593], ["O", "2i", 0.1503, 0.6991, 0.0139], ["O", "2i", 0.1991, 0.1334, 0.5808], ["O", "2i", 0.2363, 0.0431, 0.8705], ["O", "2i", 0.2629, 0.4317, 0.6392], ["O", "2i", 0.2752, 0.9577, 0.1279], ["O", "2i", 0.3169, 0.3805, 0.4032], ["O", "2i", 0.3358, 0.8541, 0.4117], ["O", "2i", 0.361, 0.2879, 0.0197], ["O", "2i", 0.4627, 0.5489, 0.8105]], "relaxed_in": "r²SCAN+U (U = 1 eV on V)", "starting_structure": "a calculated one from the Materials Project"}, "values": {"filled_shells": {"La 5d": {"electrons_per_atom": 1.1, "centre_eV": -5.18, "lower_mark_eV": -7.3, "upper_mark_eV": -3.3}, "La 4f": {"electrons_per_atom": 0.2, "centre_eV": -4.14, "lower_mark_eV": -6.3, "upper_mark_eV": -2.4}, "V 3d": {"electrons_per_atom": 3.1, "centre_eV": -2.99, "lower_mark_eV": -6.2, "upper_mark_eV": -0.3}, "Si 3p": {"electrons_per_atom": 0.9, "centre_eV": -6.82, "lower_mark_eV": -9.2, "upper_mark_eV": -4.6}, "O 2p": {"electrons_per_atom": 5.0, "centre_eV": -4.83, "lower_mark_eV": -7.4, "upper_mark_eV": -3.0}}, "shares_within_0.3_eV_of_the_valence_band_top_percent": {"V 3d": 75, "O 2p": 22, "La 5d": 1, "the rest": 2}, "shares_within_0.3_eV_of_the_conduction_band_bottom_percent": {"V 3d": 76, "O 2p": 19, "La 4f": 1, "La 5d": 1, "the rest": 2}, "shares_of_the_highest_filled_state_percent": {"V 3d": 67, "O 2p": 29, "La 5d": 1, "the rest": 2}, "shares_of_the_lowest_empty_state_percent": {"V 3d": 71, "O 2p": 24, "La 4f": 2, "La 5d": 1, "the rest": 2}, "other_spins_edge_below_the_valence_band_top_eV": 2.31, "other_spins_edge_above_the_conduction_band_bottom_eV": 0.68, "top_and_bottom_have_opposite_spins": false}, "ground_state": {"method": "r²SCAN+U", "program": "our DFT code", "energy_above_hull_meV_per_atom": 0, "magnetic_order": "ferromagnetic", "kind_of_order_is_decided_in_this_method": false}, "notes_on_the_results": {"notes": ["The remaining notes are on the crystal's structure and ground state.", "The crystal's relaxation began in space group C2/m with 35 atoms in the primitive cell, and didn't keep that symmetry.", "The magnetic order is undecided, since the lowest states are too close to rank with confidence.", "The electrons with a U may settle in several states, and this is the lowest that a search found in this cell."]}, "run_times": {"this_property": ["Our DFT code, r²SCAN+U single point with density of states (35 atoms, 90 k-points, 495-point k-mesh for the density of states, spin-polarised): 6.2 min on 16 vCPUs (AMD EPYC)."]}}